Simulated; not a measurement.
{"formula": "V3WTe7Se", "space_group": "R3m", "property": "electric field gradients and quadrupole couplings", "method": {"name": "r²SCAN+rVV10", "program": "dft", "known_error": "In our tests on 74 crystals, none a known magnet or with a U, 83 quadrupole couplings lay typically 10% from the measured ones, but small ones can be far off, and in four salts with nearly degenerate d orbitals Fe's Mössbauer splittings were mostly 1.6 to 3 times too large."}, "notes": ["The gradients are for atoms at rest. Vzz is the tensor's principal value of largest size. A coupling is the size of eQVzz/h, for the isotope's tabulated quadrupole moment Q (Stone, IAEA, INDC(NDS)-0833, 2021). A site's number counts its element's sites in the structure's order.", "Spin–orbit coupling is left out, which can move the gradients at and beside W and Te. In our tests it moved some heavy elements' by next to nothing, and Bi's in Bi₂Se₃ by over half.", "We haven't compared a gradient at W with measurement, so the known error doesn't cover it.", "The gradients are those of the magnetic state, whose order, uneven filling of the orbitals or slight distortion can give a site a gradient or an asymmetry that the structure's symmetry forbids. Where it makes a site's atoms differ, the largest is given. An NQR line leaves out the hyperfine field of that order, which would split it.", "The remaining notes are on the crystal's structure and ground state.", "Without a U, r²SCAN+rVV10 can turn an insulating sulfide or selenide with moments into a metal, as r²SCAN did GaV₄S₈ in our tests, though most such metals had no gap in HSE06 either.", "r²SCAN+rVV10 can give a metal moments that are too large, or that the real one lacks, and can choose the wrong order."], "caution": "The crystal's structure or ground state is in some doubt; see the notes after the results.", "structure": {"cell": {"a": 3.565, "c": 82.551}, "sites": [["V", "3a", 0, 0, 0], ["V", "3a", 0, 0, 0.2481], ["V", "3a", 0, 0, 0.5042], ["W", "3a", 0, 0, 0.7525], ["Te", "3a", 0, 0, 0.0642], ["Te", "3a", 0, 0, 0.1075], ["Te", "3a", 0, 0, 0.3122], ["Te", "3a", 0, 0, 0.3545], ["Te", "3a", 0, 0, 0.6032], ["Te", "3a", 0, 0, 0.8164], ["Te", "3a", 0, 0, 0.8586], ["Se", "3a", 0, 0, 0.564]], "relaxed_in": "r²SCAN+rVV10", "starting_structure": "a calculated one, made by putting other elements into a structure from the Materials Project or the Crystallography Open Database and relaxing it with the learned potential PET-OMat"}, "values": {"sites": {"V1": {"Vzz_1e21_V_per_m2": -4.74, "asymmetry": 0.0, "Vzz_axis": "along c", "isotope": "51V", "quadrupole_coupling_size_MHz": 5.96, "highest_NQR_line_MHz": 1.28}, "V2": {"Vzz_1e21_V_per_m2": -5.56, "asymmetry": 0.0, "Vzz_axis": "along c", "isotope": "51V", "quadrupole_coupling_size_MHz": 6.99, "highest_NQR_line_MHz": 1.5}, "V3": {"Vzz_1e21_V_per_m2": -4.7, "asymmetry": 0.0, "Vzz_axis": "along c", "isotope": "51V", "quadrupole_coupling_size_MHz": 5.91, "highest_NQR_line_MHz": 1.27}, "W": {"Vzz_1e21_V_per_m2": -20.4, "asymmetry": 0.0}, "Te1": {"Vzz_1e21_V_per_m2": -17.4, "asymmetry": 0.0}, "Te2": {"Vzz_1e21_V_per_m2": -16.3, "asymmetry": 0.0}, "Te3": {"Vzz_1e21_V_per_m2": -16.7, "asymmetry": 0.0}, "Te4": {"Vzz_1e21_V_per_m2": -16.8, "asymmetry": 0.0}, "Te5": {"Vzz_1e21_V_per_m2": -18.5, "asymmetry": 0.0}, "Te6": {"Vzz_1e21_V_per_m2": -16.7, "asymmetry": 0.0}, "Te7": {"Vzz_1e21_V_per_m2": -15.2, "asymmetry": 0.0}, "Se": {"Vzz_1e21_V_per_m2": -4.13, "asymmetry": 0.0}}}, "ground_state": {"method": "r²SCAN+rVV10", "program": "dft", "energy_above_hull_meV_per_atom": 125, "magnetic_order": "ferrimagnetic", "kind_of_order_is_decided_in_this_method": false}, "notes_on_the_results": {"notes": ["By Löwdin's projections, V1's d orbitals hold 3.94 electrons, and dxy + dx²−y² − (dxz + dyz)/2 − dz² is −0.12, with z along the axis of Vzz; V2's d orbitals hold 3.84 electrons, and dxy + dx²−y² − (dxz + dyz)/2 − dz² is −0.22, with z along the axis of Vzz; V3's d orbitals hold 3.95 electrons, and dxy + dx²−y² − (dxz + dyz)/2 − dz² is −0.13, with z along the axis of Vzz. These counts move charge from anions to cations, so they compare only between sites with like neighbours, and to about 0.03 electron. A positive imbalance makes Vzz more positive, but uneven p orbitals, which aren't counted, often outweigh it.", "At W, Te1, Te2, Te3, Te4, Te5, Te6, Te7 and Se, a coarser mesh of k-points may change the gradient by up to a quarter, or by 0.04 × 10²¹ V/m² where it is small.", "The remaining notes are on the crystal's structure and ground state.", "The magnetic order is undecided, since the lowest states are too close to rank with confidence.", "The V ions lie on a symmetry axis and, by a rough count from the net moment, may have their d level partly filled, and no run started from a Jahn–Teller distortion that alternates from ion to ion. So r²SCAN+rVV10 could have missed a gap that needs such a distortion, or an order of the orbitals or charges."]}, "run_times": {"this_property": ["r²SCAN+rVV10 single point with electric field gradients, 2 runs (12 atoms, spin-polarised): 77 s (400 k-points) and 1.8 min (784 k-points) on 16 vCPUs (AMD EPYC).", "r²SCAN+rVV10 single point (12 atoms, 392 k-points, spin-polarised): 78 s on 16 vCPUs (AMD EPYC).", "Together these used 70 vCPU-minutes."]}}